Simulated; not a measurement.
{"subject": "Segregation of Ag in place of Ti to the (113) twin boundary of TiSi2 (C54)", "series": ["Guests in place of Ti at the (113) twin boundary of TiSi2 (C54), in which the guest changes", "Ag in place of Ti at the grain boundaries of TiSi2 (C54), in which the boundary changes"], "method": "Plane-wave PAW r²SCAN, at a cutoff of 420 eV, with no spin–orbit coupling, zero-point energy or entropy. The periodic cell has 144 sites and one guest for every 0.72 nm² of the boundary, 8.3 Å from its images. Its size is fixed, and its second boundary, whose atoms are held, is 14.3 Å away. The learned potential PET-MAD proposed forms at the boundary from 43 starts. r²SCAN relaxed 6 of those forms, mostly the likeliest to be lowest. The perfect crystal, in a cell of 96 sites, was searched likewise. Throughout, the perfect crystal included, the guest replaces one Ti atom. It may prefer another sort of site, which isn't compared here. A guest beside a vacancy wasn't tried, and a large one may lie lower there. Relaxations ran to 0.015 eV/Å, looser than the program's default, on 5 k-points with a Gaussian smearing of 0.25 eV. Each energy is a single point on 28 k-points, at a smearing of 0.15 eV, with a search for lower electronic states, extrapolated to no smearing. In those the program solves a few k-points and interpolates to the rest, which isn't its default, and the search's trials take a coarser mesh. The other cells' meshes are about as dense. The other methods are such single points on r²SCAN's lowest structures, scaled to their own volume of TiSi2: PBEsol (330 eV, lengths × 0.996) and RPBE (330 eV, lengths × 1.0114). Neighbours are an element's atoms up to 1.25 times as far as its nearest. A segregation energy is a form's energy less that of the guest's lowest form in the perfect crystal, so a negative one means that the boundary binds it. Whether the guest would dissolve or precipitate isn't tested.", "known_errors": "In our tests on 6 cases in conducting compounds, twice the area moved the lowest segregation energy by 0.03 eV on average (3% of the mean size, and at most 0.05 eV), and the change in the work of separation by 0.02 eV on average (2% of the mean size, and at most 0.03 eV). Harder searches on other potentials found a form over 0.05 eV lower, in the bulk or at the boundary, in 1 of 20 random cases, and on the faces in 1 of 20. The wider cells were of NiAl, RuAl and TiN, the searches were in those, ZrN and TaN, and neither had a silicide or an antisite.", "lab_check": "Too few measurements could be compared to pass or fail our segregation energies in conducting compounds. Against the only one, a loosely measured free energy in NiAl, r²SCAN bound the guest too strongly, by 438% of the measured size.", "clean_boundary": {"method": "r²SCAN", "crystal": "C54", "disorientation_deg": 68.98, "energy_J_m2": 1.369, "excess_volume_A": 0.21, "work_of_separation_J_m2": 2.84, "roomiest_hole_radius_A": 2.13, "roomiest_hole_radius_in_the_bulk_A": 1.74, "repeat_in_coincidence_cells": 1, "found_by": "A search of 7,218 trials on interatomic potentials, ranked by the learned PET-MAD, varied the grains' slide, the boundary's number of atoms and its repeat, at the crystal's composition. r²SCAN relaxed the lowest candidates, and this is the lowest of those that ended soundly, or the simplest that ties with it. Another form lies within 3% of its energy."}, "in_the_perfect_crystal": [{"form": "in place of Ti", "r²SCAN": {"site_without_the_guest": {"neighbours": "10 Si at a mean 2.67 Å and 4 Ti at a mean 3.19 Å", "Voronoi_volume_A3": 14.0}, "guest_to_neighbours_A": {"Si": [2.63, 2.63, 2.63, 2.63, 2.88, 2.89, 2.89, 2.89, 2.95, 2.95], "Ti": [3.2, 3.2, 3.2, 3.21]}, "guest_Voronoi_volume_A3": 15.8, "largest_move_of_the_host_A": 0.17, "guest_Bader_charge_e": -0.28}}], "at_the_boundary": [{"form": "in place of Ti, 1.2 Å from the plane", "such_places_per_nm2": 2.79, "r²SCAN": {"site_without_the_guest": {"neighbours": "8 Si at a mean 2.63 Å and 4 Ti at a mean 3.24 Å", "Voronoi_volume_A3": 15.1}, "guest_to_neighbours_A": {"Si": [2.55, 2.55, 2.63, 2.64, 2.66, 2.69, 2.95, 2.96], "Ti": [3.12, 3.19, 3.24, 3.31]}, "guest_Voronoi_volume_A3": 16.3, "largest_move_of_the_host_A": 0.25, "guest_Bader_charge_e": -0.38, "segregation_energy_eV": -1.6}}, {"form": "in place of Ti, 1.3 Å from the plane (the roomiest site)", "such_places_per_nm2": 2.79, "r²SCAN": {"site_without_the_guest": {"neighbours": "8 Si at a mean 2.66 Å and 5 Ti at a mean 3.24 Å", "Voronoi_volume_A3": 15.9}, "guest_to_neighbours_A": {"Si": [2.54, 2.61, 2.61, 2.66, 2.67, 2.93, 2.95, 2.96], "Ti": [3.14, 3.19, 3.19, 3.24, 3.4]}, "guest_Voronoi_volume_A3": 16.9, "largest_move_of_the_host_A": 0.24, "guest_Bader_charge_e": -0.3, "segregation_energy_eV": -0.95}}, {"form": "in place of Ti, 0.5 Å from the plane", "such_places_per_nm2": 2.79, "r²SCAN": {"site_without_the_guest": {"neighbours": "10 Si at a mean 2.72 Å and 4 Ti at a mean 3.29 Å", "Voronoi_volume_A3": 15.3}, "guest_to_neighbours_A": {"Si": [2.67, 2.69, 2.7, 2.75, 2.75, 2.78, 2.79, 2.94, 3.0, 3.15], "Ti": [3.16, 3.37, 3.45, 3.48]}, "guest_Voronoi_volume_A3": 16.9, "largest_move_of_the_host_A": 0.25, "guest_Bader_charge_e": -0.17, "segregation_energy_eV": -0.67}}, {"form": "in place of Ti, 2.0 Å from the plane", "such_places_per_nm2": 2.79, "r²SCAN": {"site_without_the_guest": {"neighbours": "10 Si at a mean 2.67 Å and 3 Ti at a mean 3.16 Å", "Voronoi_volume_A3": 14.3}, "guest_to_neighbours_A": {"Si": [2.45, 2.57, 2.62, 2.74, 2.76, 2.79, 2.82, 2.85, 2.99], "Ti": [3.01, 3.08, 3.14]}, "guest_Voronoi_volume_A3": 15.3, "largest_move_of_the_host_A": 0.25, "guest_Bader_charge_e": -0.35, "segregation_energy_eV": -0.35}}, {"form": "in place of Ti, 3.5 Å from the plane", "such_places_per_nm2": 2.79, "r²SCAN": {"site_without_the_guest": {"neighbours": "10 Si at a mean 2.67 Å and 4 Ti at a mean 3.21 Å", "Voronoi_volume_A3": 14.0}, "guest_to_neighbours_A": {"Si": [2.52, 2.54, 2.58, 2.71, 2.74, 2.77, 2.94, 3.0, 3.05, 3.15], "Ti": [3.05, 3.21, 3.26, 3.44]}, "guest_Voronoi_volume_A3": 15.6, "largest_move_of_the_host_A": 0.29, "guest_Bader_charge_e": -0.32, "segregation_energy_eV": -0.22}}, {"form": "in place of Ti, 2.9 Å from the plane (the tightest site)", "such_places_per_nm2": 2.79, "r²SCAN": {"site_without_the_guest": {"neighbours": "10 Si at a mean 2.65 Å and 4 Ti at a mean 3.19 Å", "Voronoi_volume_A3": 13.8}, "guest_to_neighbours_A": {"Si": [2.53, 2.54, 2.58, 2.75, 2.79, 2.82, 2.88, 2.92, 3.06], "Ti": [3.09, 3.14, 3.22, 3.44]}, "guest_Voronoi_volume_A3": 16.3, "largest_move_of_the_host_A": 1.47, "guest_Bader_charge_e": -0.29, "segregation_energy_eV": -0.15}}], "lowest_form": {"segregation_energy_eV": {"r²SCAN": -1.6, "PBEsol": -1.52, "RPBE": -1.44}, "agreement": "The methods agree on the sign. In r²SCAN, PBEsol and RPBE the boundary binds the guest. They span 0.16 eV, or 10% of the largest."}, "cohesion": {"method": "The cell is parted at a weak cut, though not the weakest, by 13 Å of vacuum, with a dipole correction, and relaxed. The change in the work of separation is the guest's energy on the faces less that in its lowest form at the boundary (Rice and Wang's measure), so a positive one strengthens it and a negative one embrittles it. This is ideal brittle parting, with no plasticity, and it matters only as far as the guest gathers there. r²SCAN relaxed 4 of the potential's forms on the faces.", "lab_check": "Too few measurements could be compared to pass or fail our changes to cohesion in conducting compounds. r²SCAN had the right sign for 0 of 2 guests that mechanical tests find to strengthen NiAl's boundaries, or for 2 of 2 with the guest left where the cut finds it. No other compound was checked.", "doubts": ["Some of these results are doubtful; see the notes after them."], "with_the_guest_in_its_lowest_form_on_or_just_under_either_face": {"form": "in place of Ti, 0.5 Å beneath the outermost plane of a face that ends in Si, though open to the vacuum", "r²SCAN": {"site_without_the_guest": {"neighbours": "6 Si at a mean 2.63 Å and 2 Ti at a mean 3.12 Å"}, "guest_off_that_site_A": 0.7, "guest_to_neighbours_A": {"Si": [2.48, 2.54, 2.68, 2.94], "Ti": [2.99]}, "largest_move_of_the_host_A": 1.67, "guest_Bader_charge_e": -0.08, "change_in_work_function_eV": 0.19, "segregation_energy_eV": -2.92}, "change_in_work_of_separation_eV_per_guest": {"r²SCAN": -1.31, "PBEsol": -1.08, "RPBE": -1.35}, "at_this_coverage": {"r²SCAN": {"J_m2": -0.29, "percent_of_the_clean_work": -10.3}}, "agreement": "The methods agree on the sign. In r²SCAN, PBEsol and RPBE it lowers the work of this parting, which may not be the easiest. They span 0.27 eV, or 20% of the largest."}, "with_the_guest_left_where_that_cut_finds_it": {"form": "in place of Ti, 1.0 Å beneath the outermost plane of a face that ends in Si, though open to the vacuum", "r²SCAN": {"site_without_the_guest": {"neighbours": "7 Si at a mean 2.66 Å and 3 Ti at a mean 3.19 Å"}, "guest_to_neighbours_A": {"Si": [2.54, 2.58, 2.61, 2.67, 2.79, 2.85], "Ti": [3.12, 3.24, 3.24]}, "largest_move_of_the_host_A": 0.2, "guest_Bader_charge_e": -0.28, "change_in_work_function_eV": 0.02, "segregation_energy_eV": -2.05}, "change_in_work_of_separation_eV_per_guest": {"r²SCAN": -0.45, "PBEsol": -0.52, "RPBE": -0.51}, "at_this_coverage": {"r²SCAN": {"J_m2": -0.1, "percent_of_the_clean_work": -3.5}}, "agreement": "The methods agree on the sign. In r²SCAN, PBEsol and RPBE it lowers the work of this parting, which isn't the easiest. They span 0.07 eV, or 13% of the largest."}, "notes_on_the_results": {"doubts": ["A form that counts on the faces moves three or more of the host's atoms by over 0.6 Å in this narrow cell, so its energy may depend on the coverage. ", "So its faces are metastable, and the value of a guest that disturbs them is unsure by up to about 0.5 eV."]}}, "structure": {"about": "The lowest form at the boundary, relaxed in r²SCAN, in Å, from the guest outwards. The boundary is normal to z.", "cell": [[9.515, 0.0, 0.0], [3.6, 7.522, 0.0], [0.0, 0.0, 28.52]], "atoms": "Ag 0.00 0.00 0.00; Si 0.18 0.19 -2.53; Si 1.26 -0.56 2.15; Si 0.08 -2.18 -1.46; Si 0.11 2.50 -0.83; Si -2.24 1.14 0.88; Si -2.39 -1.09 -0.61; Si 2.57 1.16 0.87; Si 2.70 -1.13 -0.44; Ti -2.32 1.34 -1.60; Ti 1.22 -2.82 0.84; Ti 2.48 1.32 -1.62; Ti -1.09 -1.54 2.72; Si 0.08 2.55 2.49; Si -2.31 -0.87 -3.16; Si 2.41 -0.88 -3.09; Si -3.43 -0.66 2.13; Si 0.09 0.23 4.09; Si -2.07 3.53 -0.29; Ti -2.26 1.34 3.34; Si 2.54 3.55 -0.29; Ti 2.53 1.34 3.32; Si -1.05 3.11 -3.00; Ti 0.06 -2.04 -3.95; Si 1.24 2.06 -3.76; Ti -2.33 -3.23 -2.25; Ti -3.46 -2.92 0.83; Si 1.28 -2.78 3.47; Ti 2.46 -3.25 -2.20; Ti -4.66 0.17 0.11; Ti 3.64 -1.50 2.60; Si -2.38 3.57 1.97; Si 2.41 3.58 1.97; Ti -1.12 0.90 -4.55; Si -4.71 -2.05 -1.38; Si 4.87 0.24 -2.43; Si 1.29 -0.27 -5.31; Si -2.30 -0.96 4.87; Si 2.44 -0.97 4.82; Si 4.85 2.52 -0.78; Si -3.52 2.04 -3.75; Si -3.46 -2.76 3.51; Ti 0.09 2.57 5.06; Si 3.71 3.10 -2.99; Si 4.82 2.45 2.29; Ti 3.63 0.88 -4.54; Ti 0.10 -2.06 5.64; Si -2.31 3.70 4.36; Si -2.28 -3.17 -4.78; Si -4.66 0.18 4.10; Si 2.43 3.69 4.37; Si 2.47 -3.17 -4.75; Si -1.16 -1.35 -6.09; Si -3.48 -0.26 -5.32; Si -2.25 1.38 5.86; Ti -4.69 -2.03 -3.94; Si -1.15 3.25 -5.52; Si 2.50 1.37 5.84; Si 0.05 0.28 6.62; Ti 1.26 2.10 -6.31; Si 3.59 -1.36 -6.08; Si -1.10 0.96 -7.10; Si 3.61 3.24 -5.51; Ti 4.85 2.55 5.00; Ti 1.24 -2.52 -6.87; Ti -3.50 2.10 -6.30; Si -2.29 -3.22 6.48; Ti -4.67 -2.07 5.66; Si 2.45 -3.23 6.47; Ti -2.30 -0.86 7.40; Ti 2.45 -0.87 7.38; Si 1.22 -0.15 -7.80; Si -1.13 3.19 7.21; Si 3.66 0.95 -7.09; Ti -3.52 -2.51 -6.88; Si 4.81 0.28 6.61; Ti 1.28 2.04 7.98; Si 0.09 -2.03 8.19; Si -1.13 -3.65 -7.66; Si -3.53 -0.15 -7.81; Si 3.64 3.18 7.18; Ti -1.17 -1.31 -8.63; Si 0.02 2.78 -8.43; Si -1.07 0.89 8.77; Ti -3.48 2.04 7.99; Ti 3.59 -1.31 -8.62; Si 3.68 0.88 8.77; Si 1.23 -0.23 9.52; Si -4.66 -2.02 8.20; Ti -2.32 1.59 -9.26; Ti 2.43 1.59 -9.25; Si -2.35 -3.13 8.97; Si 1.22 -2.39 -9.42; Si 2.41 -3.13 8.97; Si 0.09 0.46 -9.91; Si 4.78 2.77 -8.43; Si -3.52 -0.23 9.53; Ti -1.10 3.24 9.74; Si -5.89 -3.66 -7.66; Si -3.53 -2.39 -9.42; Ti -1.12 -1.37 10.34; Si 1.31 2.07 10.52; Si -1.19 -3.57 -10.17; Ti 3.66 3.23 9.73; Si 4.84 0.47 -9.91; Ti 3.63 -1.37 10.34; Si -2.36 -0.59 -10.79; Si 2.40 -0.59 -10.79; Si -3.45 2.08 10.52; Ti -0.02 2.83 -10.96; Si -1.14 0.99 11.29; Si 1.28 -2.54 11.15; Ti 0.03 -1.84 -11.60; Si 3.61 0.99 11.28; Si -3.48 -2.54 11.15; Ti 1.29 -0.19 12.05; Si -2.30 1.67 -11.94; Ti 4.74 2.83 -10.96; Si 2.46 1.67 -11.94; Si -5.94 -3.57 -10.17; Si 0.14 0.58 -12.30; Si -1.17 -3.65 11.86; Ti -3.47 -0.20 12.06; Si -2.38 -2.74 -12.13; Si 2.38 -2.74 -12.13; Ti -4.73 -1.84 -11.60; Ti 0.08 2.77 12.66; Si -1.10 -1.39 12.91; Si 4.89 0.58 -12.30; Si 3.66 -1.39 12.91; Ti -2.31 -0.54 -13.42; Ti 2.44 -0.54 -13.42; Si -2.32 1.61 13.45; Si 0.08 2.98 -13.42; Si -5.92 -3.65 11.86; Si 2.44 1.61 13.45; Ti 4.84 2.77 12.67; Si -0.07 0.53 13.96; Si 1.14 -2.35 13.81; Si -3.62 -2.35 13.81; Si 4.83 2.98 -13.42; Ti -1.11 -3.59 -14.12; Si 4.69 0.53 13.96; Ti -5.87 -3.59 -14.12"}, "run_times": ["relaxations with the learned potential PET-MAD, which propose the guest's sites, 3 runs (96 to 144 atoms): 56 to 323 s each on 16 vCPUs (AMD EPYC, Intel Xeon).", "r²SCAN relaxation, 19 runs (96 to 144 atoms): 57 to 739 s each on 8 vCPUs (AMD EPYC, AMD EPYC 9755).", "r²SCAN single point, with a search for lower electronic states, in the DFT code, 2 runs (96 atoms): 456 to 509 s each on 8 vCPUs (AMD EPYC).", "PBEsol stresses of the perfect crystal, for its lattice, in the DFT code (6 atoms): 76 s on 16 vCPUs (AMD EPYC).", "PBEsol single point, with a search for lower electronic states, in the DFT code, 2 runs (96 atoms): 123 to 195 s each on 8 vCPUs (AMD EPYC).", "RPBE stresses of the perfect crystal, for its lattice, in the DFT code (6 atoms): 59 s on 16 vCPUs (AMD EPYC).", "RPBE single point, with a search for lower electronic states, in the DFT code, 2 runs (96 atoms): 135 to 163 s each on 8 vCPUs (AMD EPYC).", "r²SCAN single point, with a search for lower electronic states, in the DFT code, 8 runs (144 atoms): 394 to 823 s each on 16 vCPUs (AMD EPYC, Intel Xeon, Intel Xeon 6975P-C).", "PBEsol single point, with a search for lower electronic states, in the DFT code, 2 runs (144 atoms): 262 to 271 s each on 16 vCPUs (AMD EPYC 9755, Intel Xeon 6975P-C).", "RPBE single point, with a search for lower electronic states, in the DFT code, 2 runs (144 atoms): 263 to 291 s each on 16 vCPUs (AMD EPYC 9755).", "r²SCAN single point, with a search for lower electronic states, in the DFT code, 2 runs (144 atoms): 53 to 61 s each on one H100.", "PBEsol single point, with a search for lower electronic states, in the DFT code, 3 runs (144 atoms): 23 to 33 s each on one H100.", "RPBE single point, with a search for lower electronic states, in the DFT code, 3 runs (144 atoms): 24 to 26 s each on one H100."]}